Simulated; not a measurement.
{"material": "amorphous Zr₅₇Ti₂₂Bi₂₁ oxide", "family": "optical oxide films and glasses", "design": {"base": "Zr", "second": "Bi", "second_percent": 21, "third": "Ti", "third_percent": 22, "fourth": null, "fourth_percent": 0}, "nominal_atomic_percent": {"Bi": 7.25, "O": 65.46, "Ti": 7.6, "Zr": 19.69}, "method": "One cell of this glass, which learned potentials quenched from the melt and DFT then relaxed. One cell's values scatter about the glass's. Springs kept the hot anions from pairing. So fast a quench leaves more disorder than a real glass has, and the composition may really crystallise or unmix. VASP then calculated the cells in r²SCAN+rVV10 at one k-point, without spin. A cell counts as relaxed if no force is over 0.15 eV/Å. A learned potential proposes how the ions follow a strain or a field, and directions in which it slides are pinned. That can leave one cell's modulus a fifth too high. The moduli are Voigt's averages, an upper bound. Neighbours are counted within 1.32 times the cation's usual distance to its three nearest anions, and their means are over the cations. The mean bond length averages each kind of bond's median. The formation energy is from the elements' crystals and molecules, whose runs had their own cutoff and k-meshes, with no correction. The electrons' responses are plain r²SCAN's. ε∞ and the Born charges are from our DFT code, by perturbation theory on a 3×3×3 mesh, and the ions' part of κ from its r²SCAN+rVV10 forces at one k-point. For the charges and the ions' part, our DFT code first relaxed each cell's atoms and volume again, in r²SCAN+rVV10. ε∞, the other values and any relaxed structure shown are of the cells as VASP had relaxed them. The spectrum is VASP's, of independent electrons on a 2×2×2 mesh, with the empty bands raised by HSE06's shift. Tauc's line is fitted where α is 30,000 to 200,000 per cm, and no gap is given where it ends well below the cells' lowest transitions. The index is at 633 nm, from our DFT code's ε∞, with that spectrum's dispersion.", "check_against_measurements": {"summary": "Against measurements on dense films and bulk glasses of oxides and oxynitrides, this method's mean error, and its root-mean-square error in a change, were: density 1% low and 5% (45 cases); Young's modulus 18% low and 21% (29 cases); index 1% high and 3% (34 cases); dielectric constant κ 3% low and 37% (76 cases); Tauc gap 13% low and 23% (31 cases, and 1 with no value). Over amorphous materials of all sorts, they were 1% high and 2% for 50 bond lengths, and 1% high and 13% for 53 coordination numbers. No formation energy or thermal conductivity was compared. Those cases had ε∞, the Born charges and the forces from VASP, so the index and κ with our DFT code's haven't been compared with measurements.", "properties": {"density": {"bar": "met", "least_change_taken_as_resolved": "12%"}, "Young's modulus": {"bar": "missed, with an error in a change of 21% (23% among films), against a bar of 11% and 64% for predicting no change", "least_change_taken_as_resolved": "26%"}, "refractive index": {"bar": "missed, with an error in a change of 4.1% among films, against a bar of 3.5% and 19% for predicting no change", "least_change_taken_as_resolved": "7%"}, "dielectric constant κ": {"bar": "missed, with an error in a change of 37% (45% among films), against a bar of 15% and 90% for predicting no change", "least_change_taken_as_resolved": "57%"}, "Tauc gap": {"bar": "missed, with an error in a change of 23%, against a bar of 9% and 39% for predicting no change", "least_change_taken_as_resolved": "26%"}, "mean bond length": {"bar": "missed, with an error in a change of 2.7% among films, against a bar of 2% and 22% for predicting no change", "least_change_taken_as_resolved": "4%"}, "mean coordination number": {"bar": "missed, with an error in a change of 13% (15% among films), against a bar of 10% and 69% for predicting no change", "least_change_taken_as_resolved": "17%"}}}, "known_limit": "In the comparison with measurements, five of nine films with much La or Zr had a calculated κ of 1.6 to 1.8 times the measured one, though two of LaLuO₃ had a third too little. So a rise in κ that comes from adding either may not be real.", "atoms_in_the_cell": {"Bi": 6, "O": 65, "Ti": 8, "Zr": 20}, "density_g_per_cm3": 6.067, "youngs_modulus_gpa": 122.164, "mean_coordination": 6.294, "mean_bond_length_angstrom": 2.133, "formation_energy_ev_per_atom": -3.245, "static_dielectric_constant": 27.502, "refractive_index": 2.339, "tauc_gap_ev": 4.132, "bulk_modulus_gpa": 114.422, "shear_modulus_gpa": 46.202, "electronic_dielectric_constant": 5.219, "hse06_gap_between_levels_at_gamma_ev": 4.222, "failures": [], "structure_from_the_learned_potential": {"cubic_cell_side_angstrom": 10.741, "positions_angstrom": {"Bi": [[0.74, 8.238, 0.332], [8.806, 3.14, 7.56], [3.818, 6.302, 0.351], [10.347, 7.792, 4.032], [4.034, 9.736, 9.619], [4.796, 3.441, 2.106]], "O": [[2.867, 5.623, 2.245], [9.631, 4.293, 2.083], [7.523, 7.515, 7.465], [0.281, 10.437, 8.19], [6.449, 2.165, 5.743], [5.308, 10.429, 5.241], [7.25, 7.696, 1.743], [5.238, 5.956, 6.834], [6.371, 2.357, 3.141], [8.41, 9.766, 8.649], [7.931, 2.678, 1.148], [8.688, 2.036, 9.516], [3.121, 3.553, 10.042], [1.805, 9.994, 6.255], [7.023, 5.171, 2.022], [9.765, 4.825, 10.197], [1.17, 6.275, 4.017], [10.718, 6.646, 1.652], [3.324, 0.3, 3.672], [8.466, 0.087, 0.946], [10.556, 4.416, 7.609], [6.863, 7.544, 4.893], [4.912, 7.753, 2.804], [7.637, 10.378, 6.063], [5.266, 9.956, 7.774], [2.73, 8.735, 3.78], [3.304, 1.082, 6.108], [10.045, 6.344, 5.822], [2.819, 2.496, 2.138], [4.676, 7.18, 9.016], [1.855, 6.207, 10.353], [6.065, 1.624, 8.774], [1.019, 3.737, 0.653], [3.215, 8.271, 0.815], [9.902, 1.306, 6.433], [10.443, 7.693, 8.622], [5.724, 4.461, 9.69], [6.203, 10.048, 0.12], [10.008, 9.023, 6.234], [9.246, 8.187, 0.203], [5.009, 5.583, 3.86], [2.459, 8.508, 8.455], [8.669, 6.438, 3.504], [7.695, 6.6, 9.977], [8.297, 9.959, 3.289], [1.546, 7.27, 6.395], [3.129, 5.417, 5.544], [3.1, 0.986, 8.948], [0.868, 2.42, 9.17], [5.211, 2.139, 0.325], [0.196, 1.346, 0.959], [0.26, 9.335, 2.213], [3.015, 0.081, 0.805], [4.155, 8.204, 5.872], [4.551, 3.178, 7.398], [5.867, 10.366, 2.634], [9.359, 3.835, 5.112], [2.2, 5.198, 7.807], [1.292, 2.653, 6.077], [1.004, 3.718, 4.007], [7.011, 4.73, 4.717], [0.588, 1.091, 3.842], [8.848, 1.726, 3.742], [4.113, 3.173, 4.333], [7.524, 4.869, 7.348]], "Ti": [[10.369, 2.312, 4.922], [0.893, 8.655, 7.434], [9.276, 10.354, 7.116], [3.31, 9.886, 5.239], [6.45, 6.662, 3.233], [7.261, 9.541, 1.615], [4.738, 3.027, 9.328], [8.758, 8.044, 9.15]], "Zr": [[6.352, 6.012, 8.616], [3.903, 9.651, 2.265], [1.009, 5.106, 5.964], [2.144, 1.86, 0.232], [0.953, 4.883, 2.339], [1.569, 1.144, 7.55], [9.992, 0.25, 2.434], [8.128, 6.097, 5.783], [8.697, 6.21, 1.095], [8.027, 3.668, 3.229], [6.926, 0.626, 4.184], [5.183, 4.26, 5.633], [6.223, 8.855, 6.381], [7.055, 1.252, 10.575], [3.315, 6.739, 3.948], [9.725, 2.959, 0.289], [2.478, 2.062, 4.251], [1.044, 4.556, 9.35], [3.377, 6.824, 7.351], [5.215, 1.189, 6.939]]}}, "structure_relaxed_by_dft": {"cubic_cell_side_angstrom": 10.72, "positions_angstrom": {"Bi": [[0.786, 8.235, 0.297], [8.724, 3.091, 7.495], [3.815, 6.273, 0.352], [10.356, 7.789, 4.01], [4.041, 9.705, 9.602], [4.796, 3.433, 2.089]], "O": [[2.875, 5.58, 2.249], [9.614, 4.289, 2.092], [7.508, 7.519, 7.454], [0.281, 10.408, 8.199], [6.464, 2.168, 5.735], [5.3, 10.409, 5.218], [7.232, 7.671, 1.731], [5.234, 5.986, 6.815], [6.365, 2.33, 3.137], [8.388, 9.776, 8.667], [7.906, 2.666, 1.15], [8.676, 2.047, 9.496], [3.14, 3.569, 10.057], [1.777, 9.986, 6.235], [7.019, 5.16, 2.022], [9.719, 4.861, 10.224], [1.171, 6.229, 4.013], [10.707, 6.66, 1.68], [3.327, 0.296, 3.665], [8.451, 0.086, 0.935], [10.486, 4.386, 7.611], [6.823, 7.535, 4.872], [4.882, 7.73, 2.765], [7.618, 10.374, 6.077], [5.23, 9.935, 7.745], [2.709, 8.714, 3.779], [3.298, 1.075, 6.1], [10.032, 6.332, 5.814], [2.806, 2.487, 2.131], [4.643, 7.14, 9.024], [1.817, 6.199, 10.358], [6.063, 1.613, 8.743], [1.008, 3.725, 0.638], [3.163, 8.239, 0.829], [9.952, 1.314, 6.446], [10.433, 7.677, 8.626], [5.733, 4.439, 9.685], [6.194, 10.0, 0.097], [9.974, 9.018, 6.24], [9.227, 8.181, 0.219], [5.002, 5.579, 3.855], [2.451, 8.488, 8.429], [8.648, 6.428, 3.513], [7.673, 6.61, 9.959], [8.297, 9.925, 3.276], [1.542, 7.268, 6.36], [3.129, 5.399, 5.545], [3.095, 0.997, 8.936], [0.878, 2.428, 9.141], [5.189, 2.092, 0.314], [0.195, 1.345, 0.942], [0.31, 9.339, 2.193], [2.994, 0.065, 0.808], [4.136, 8.194, 5.856], [4.55, 3.178, 7.385], [5.867, 10.337, 2.619], [9.339, 3.824, 5.129], [2.169, 5.199, 7.8], [1.315, 2.674, 6.063], [0.982, 3.686, 3.985], [7.002, 4.715, 4.707], [0.602, 1.08, 3.83], [8.854, 1.724, 3.739], [4.122, 3.177, 4.314], [7.5, 4.874, 7.32]], "Ti": [[10.377, 2.318, 4.891], [0.878, 8.634, 7.415], [9.263, 10.355, 7.127], [3.291, 9.863, 5.237], [6.441, 6.649, 3.206], [7.253, 9.51, 1.595], [4.73, 3.011, 9.309], [8.739, 8.052, 9.152]], "Zr": [[6.346, 5.997, 8.601], [3.892, 9.631, 2.263], [0.99, 5.075, 5.96], [2.14, 1.856, 0.224], [0.946, 4.879, 2.32], [1.551, 1.157, 7.532], [9.987, 0.243, 2.418], [8.119, 6.095, 5.755], [8.701, 6.195, 1.081], [8.01, 3.649, 3.221], [6.924, 0.611, 4.172], [5.17, 4.271, 5.627], [6.21, 8.824, 6.363], [7.049, 1.238, 10.543], [3.3, 6.72, 3.943], [9.699, 2.958, 0.291], [2.494, 2.062, 4.229], [0.999, 4.557, 9.325], [3.358, 6.81, 7.334], [5.214, 1.183, 6.917]]}}, "run_times": ["r²SCAN response to a field in our DFT code, 8 runs (99 to 104 atoms): 29 to 42 s each on one H100.", "r²SCAN+rVV10 relaxation in our DFT code, 4 runs (99 to 104 atoms): 55 to 213 s each on 8 vCPUs (AMD EPYC, Intel Xeon).", "r²SCAN+rVV10 force constants in our DFT code, along moves proposed by the learned potential PET-MAD-S 1.6, 4 runs (99 to 104 atoms): 241 to 423 s each on 8 vCPUs (AMD EPYC, Intel Xeon)."]}